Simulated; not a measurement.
{"formula": "MgCu3Al9", "space_group": "C2/m", "property": "orbital make-up of the electronic states", "method": {"name": "r²SCAN, with Löwdin's projections of the states", "program": "our DFT code", "known_error": "In our tests on 61 crystals, our DFT code and VASP agreed within 0.05 eV on a centre and 1 point on a share nine times in ten, but another choice of orbitals often changes a share by 10 to 60% of itself, and typically moves a centre by 0.1 eV, or by 0.3 for an early metal's d and 0.7 for a metal's p."}, "notes": ["Our DFT code projects the states on free atoms' orbitals, made orthogonal by Löwdin's method, and our own script averages over energy, so counts and shares are approximate.", "A shell's centre is the mean energy of the middle 80% of its filled states, over all its element's atoms, and its marks are the means around their 10% and 90% points. Its count includes its share of the bonds, so a formally empty shell has one too.", "Energies are from the Fermi level, and states are counted down to −12 eV, or −17 for Al 3p. A shell may have gaps between its marks, so its centre is a mean and needn't be a level. Weight in a distant band can pull a mark far out, and the centre too.", "Densities of states are of both spins, and are converged to about 5%, except beside narrow peaks and in dips. Those at the Fermi level are averaged over about 0.1 eV, so beside a steep edge they take in its tail."], "caution": "Some of these results are doubtful; see the notes after them.", "values": {"filled_shells": {"Cu 3d": {"electrons_per_atom": 9.7, "centre_eV": -4.37, "lower_mark_eV": -5.4, "upper_mark_eV": -3.2}, "Al 3p": {"electrons_per_atom": 2.3, "centre_eV": -4.5, "lower_mark_eV": -8.8, "upper_mark_eV": -1.1}}, "states_at_the_fermi_level_per_eV_per_atom": 0.32, "mean_states_per_eV_per_atom_in_ranges_from_the_fermi_level": {"−1.5 to 0 eV": 0.29, "−0.3 to 0 eV": 0.28, "0 to 0.3 eV": 0.38, "0 to 1.5 eV": 0.39}, "shares_at_the_fermi_level_percent": {"Al 3p": 47, "Cu 3d": 7, "the rest": 46}, "states_at_the_fermi_level_per_eV_per_atom_of_its_element": {"Cu 3d": 0.098, "Al 3p": 0.22}}, "structure": {"cell": {"a": 4.95, "b": 12.744, "c": 6.765, "beta": 110.29}, "sites": [["Mg", "2a", 0, 0, 0], ["Cu", "2d", 0, 0.5, 0.5], ["Cu", "4e", 0.25, 0.25, 0], ["Al", "2c", 0, 0, 0.5], ["Al", "8j", 0.0992, 0.3908, 0.211], ["Al", "8j", 0.1674, 0.1787, 0.3439]], "relaxed_in": "r²SCAN", "starting_structure": "a calculated one from the Alexandria database"}, "ground_state": {"method": "r²SCAN", "program": "our DFT code", "energy_above_hull_meV_per_atom": 84, "magnetic_order": "none"}, "notes_on_the_results": {"notes": ["Within 1.5 eV of the Fermi level the density of states, per eV and atom and averaged over about 0.1 eV, is highest (0.42) at +0.95 eV. Within 1.5 eV of the Fermi level it is lowest (0.26) at −0.55 eV.", "The rest of the states lies in shells that aren't named, such as most elements' outer s, or in no orbital, as between the atoms. At the Fermi level it is so large that the named shells are a poor description. Most metals' empty p shells aren't projected on, so their neighbours' counts and shares take in part of that weight."]}, "run_times": {"this_property": ["Our DFT code, r²SCAN single point with density of states (13 atoms, 384 k-points, 2,475-point k-mesh for the density of states): 53 s on 16 vCPUs (AMD EPYC)."]}}